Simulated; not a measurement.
{"property": "capture of carriers at a defect's level", "host": "Hf₀.₅Zr₀.₅O₂ in hafnia's polar orthorhombic form, with Hf and Zr in alternate (001) planes", "formula": "HfZrO4", "space_group": "Pc", "defect": "Ta on a site of Hf next to Y on a site of Zr", "symbol": "Ta_Hf–Y_Zr", "level": "(0/-1)", "series": ["Capture at the levels of Ta_Hf–Y_Zr in Hf₀.₅Zr₀.₅O₂ in hafnia's polar orthorhombic form, with Hf and Zr in alternate (001) planes", "Capture at the (0/-1) level of Ta_Hf in Hf₀.₅Zr₀.₅O₂ in hafnia's polar orthorhombic form, with Hf and Zr in alternate (001) planes, alone and with a neighbouring defect", "Capture at the (0/-1) level of Y_Zr in Hf₀.₅Zr₀.₅O₂ in hafnia's polar orthorhombic form, with Hf and Zr in alternate (001) planes, alone and with a neighbouring defect"], "method": "Every value is calculated by DFT, and not measured, in our plane-wave PAW DFT code. Each is under its method's name: the screened hybrid HSE06; DD-r²SCAN, which is r²SCAN with a share of 1/ε∞ = 0.205 of unscreened exact exchange; the middle-range hybrid HISS; or plain r²SCAN, whose gap is too narrow. The cell has 144 sites, on r²SCAN's lattice, with one mean-value k-point and smooth cutoffs centred on 510 eV (HSE06 and HISS) and 540 eV (DD-r²SCAN and r²SCAN). Each charge's start came from a search of many sites, shapes and spins in r²SCAN and HSE06, on an earlier build. HSE06 relaxed those starts. To find two states that a downhill path joins, one charge's structure is then given the other charge and relaxed. Each method relaxed both states at those spins, and followed each along the line through the minima, with closed shells kept unpolarised. Lower electronic states were searched for at both minima's structures, and not at the other points. The points take a looser SCF tolerance than the default, which moved a test's energy by under 0.2 meV. Where the carrier leaves its orbital on the defect, the difference of the two curves is extended as a straight line. Levels have Kumagai and Oba's correction (Phys. Rev. B 89, 195205), and count from that method's own band edges. The ions beyond the cell are added, as a second vibration that a point charge displaces, to the relaxation energies, Huang–Rhys factors, light, barriers and cross-sections. Cross-sections follow Alkauskas, Yan and Van de Walle (Phys. Rev. B 90, 075202), on each method's anharmonic curves. All take HSE06's electron–phonon coupling with the bands within 26 meV of the edge, uncorrected for the cell's charge, and a point charge's Sommerfeld factor at HSE06's harmonic mean mass. That analysis is by our own code. There is no spin–orbit coupling, dispersion term, vibrational entropy or narrowing of the gap by vibrations.", "lab_check": {"result": "This kind missed most of the marks that were set before it was compared with measurements. Only its levels passed. The figures are HSE06's, mostly for Si, Ge and GaN, and no gate oxide or silicon nitride was checked.", "levels": "Passed in HSE06 and DD-r²SCAN, and missed in the other two. 55 of 57 were found, and missed by 0.13 eV on average (10% of the gap), and by up to 0.67. DD-r²SCAN's missed by 0.13, HISS's by 0.18 and r²SCAN's by 0.28. Differences within a host missed by 0.14 eV, which is 90% of their mean size, though those over 0.2 eV had the right sign in 93% of pairs. The only three in oxides (Ga₂O₃ and ZnO) were all about 0.4 eV too shallow (34 to 71% of their depth). HSE06's gaps of GaN and AlN are 8% too narrow, and the other hybrids' 5 to 16% too wide. Oxides' gaps may be further off.", "relaxation_energies": "Missed. 20 were too large by 0.17 eV on average (53% of the measured mean), as an offset and not a factor, and the other hybrids' were larger still. In GaN about 0.07 eV of that comes from how the measured ones are defined. Changes within a host were good to 28%, and those over 0.1 eV had the right sign in 96% of pairs. Ten phonon energies were 37% too low, largely as they leave out the ions beyond the cell.", "light": "Missed. All 16 energies were too low, by 0.45 eV on average (17%; DD-r²SCAN's missed by 12% and HISS's by 11%) and by up to 1.3 in ZnO, though changes over 0.2 eV within a host all had the right sign. Ten widths in GaN were within 11% on average, but their order was unreliable.", "cross_sections": "Missed badly. 30 of 44 got a value. The 16 that release under three times their relaxation energy were off by a median factor of 10, and by up to 10⁵. The other 14 were off by a median factor of about 6,000, and by up to 10¹⁰ or more, nearly all too low, as were all 7 at attractive centres.", "barriers": "Missed. The cross-sections' own had a value for only 11, which missed by 0.02 eV on average, or as much as their size. Of the 16 classical barriers on the curves, 8 were under 0.1 eV, and the rest were 0.12 to 2.3 eV. So a high barrier or a small cross-section here doesn't show that the real capture is slow."}, "known_error": "A random sample, of 69 levels of 25 defects, was repeated in HSE06 in a cell about twice as large, at one k-point. In gaps over 2 eV the levels moved by 0.3% of the gap on average, the relaxation energies by 1.5% of their mean and the barriers by 5% of theirs. In narrower gaps those were 1.3%, 7% and 27%, the last mostly in a few cases. Cross-sections typically moved under twofold, but at worst by over 10⁵ (in Ge). By the later, fuller set of those repeats, about one in nine distances between the minima, and one in seven Huang–Rhys factors, moved by 10% or more. Searching 26 crossings in all coordinates changed their barriers by about 20% of their mean, and lowered 5 by over 0.1 eV. In a small cell, VASP's HSE06 repeated 172 sums of the two relaxation energies to 0.3% of their mean in the wider gaps, and to 0.5% in the narrower. In one more it ended in another electronic state, and was 55% higher. A barrier that rests on an extended curve is rough. Searching 61 defects again, with three times the random moves, found a lower state at 7 of their 183 stable charges (4%).", "definitions": "Q is the mass-weighted distance along the straight line from the higher charge's minimum (x = 0) to the lower's (x = 1). A charge's relaxation energy is its energy at the other's structure above its own minimum. Its phonon energy is from the cell's curvature along Q about that minimum, and its Huang–Rhys factor counts the phonons in its relaxation. A barrier on the curves is the least classical energy at which the two states meet, with the carrier at its band's edge. Tunnelling or a crossing off the line can make a real activation energy far lower, and a repulsive centre's field adds to it. Marcus's is (released − λ)²/4λ, for the mean relaxation energy λ, where the two are within twofold. A capture is inverted if it releases more than the final charge's relaxation energy. Light's energies are vertical ones, between the level and that band's edge. They're given where they lie in the gap and both charges keep the carrier on the defect, and don't show that it glows. A width is at half height, for a Gaussian. It takes one vibration along the line for all those in the cell, and so is narrower than they would give wherever soft and stiff ones both take part. A cross-section is for direct capture by many phonons alone, into one final structure, and is the coefficient over √(3kT/m), with the density-of-states mass. It leaves out capture through excited or hydrogen-like states, other vibrations, Auger capture and light, so a real one can be far larger. The carrier is taken to be in its band, though many oxides trap holes by themselves. A host's atom between the sites, with an empty site beside it, has sometimes just swung aside by about 1 Å, with its bonds whole. A small v is a vacancy.", "notes_with_values_in_HSE06_unless_they_name_another_method": ["In this host HSE06 traps a hole with no defect, about 0.35 eV from its band's edge. So a defect binds one only by as much as its level is deeper than that."], "band_gap_eV": {"HSE06": 5.62, "DD-r²SCAN": 6.33, "HISS": 6.49, "r²SCAN": 4.47}, "level_above_valence_band_eV": {"HSE06": 4.79, "DD-r²SCAN": 5.11, "HISS": 5.31, "r²SCAN": 4.05}, "distance_between_the_minima_u½Å": {"HSE06": 1.6, "DD-r²SCAN": 1.62, "HISS": 1.59, "r²SCAN": 1.51}, "longest_move_of_an_atom_Å": {"HSE06": 0.11, "DD-r²SCAN": 0.11, "HISS": 0.11, "r²SCAN": 0.11}, "part_of_each_relaxation_energy_from_ions_beyond_the_cell_eV": 0.29, "states": [{"charge": 0, "net_spin_μB": 0, "structure_in_HSE06": "One Ta lies on a 7-fold site of Hf, with 7 O at 1.92 to 2.25 Å. One Y lies on a 7-fold site of Zr, with 8 O at 2.19 to 3.05 Å. Those two atoms are 3.73 Å apart.", "relaxation_energy_eV": {"HSE06": 0.94, "DD-r²SCAN": 0.98, "HISS": 1.03, "r²SCAN": 0.82}, "phonon_energy_meV": {"HSE06": 47, "DD-r²SCAN": 48, "HISS": 51, "r²SCAN": 45}, "Huang_Rhys_factor": {"HSE06": 17.0, "DD-r²SCAN": 18.0, "HISS": 18.0, "r²SCAN": 15.0}}, {"charge": -1, "net_spin_μB": 1, "structure_in_HSE06": "One Ta lies on a 7-fold site of Hf, with 7 O at 1.95 to 2.30 Å. One Y lies on a 7-fold site of Zr, with 7 O at 2.19 to 2.36 Å. Those two atoms are 3.71 Å apart.", "relaxation_is_a_rough_one_from_an_extended_curve_in": "r²SCAN", "relaxation_energy_eV": {"HSE06": 0.87, "DD-r²SCAN": 0.93, "HISS": 1.01, "r²SCAN": 0.69}, "phonon_energy_meV": {"HSE06": 45, "DD-r²SCAN": 46, "HISS": 49, "r²SCAN": 41}, "Huang_Rhys_factor": {"HSE06": 16.0, "DD-r²SCAN": 17.0, "HISS": 18.0, "r²SCAN": 13.0}}], "electron_capture": {"reaction": "Ta_Hf–Y_Zr(0) + e⁻ → Ta_Hf–Y_Zr(-1)", "centre": "neutral", "energy_released_eV": {"HSE06": 0.83, "DD-r²SCAN": 1.22, "HISS": 1.19, "r²SCAN": 0.42}, "barrier_rests_on_an_extended_curve_in": "DD-r²SCAN, HISS and r²SCAN", "barrier_on_the_curves_eV": {"HSE06": 0.0, "DD-r²SCAN": 0.03, "HISS": 0.01, "r²SCAN": 0.03}, "Marcus's_barrier_eV": {"HSE06": 0.0, "DD-r²SCAN": 0.02, "HISS": 0.01, "r²SCAN": 0.04}, "emitted_light_eV": {"DD-r²SCAN": 0.28, "HISS": 0.18}, "absorbed_light_that_frees_the_carrier_eV": {"HSE06": 1.77, "DD-r²SCAN": 2.2, "HISS": 2.22, "r²SCAN": 1.24}, "direct_multiphonon_cross_section_at_300_K_cm²": {"HSE06": 2.1e-14, "DD-r²SCAN": 1.2e-14, "HISS": 1.6e-14, "r²SCAN": 6.9e-15}, "its_range_among_the_hybrids_in_decades": 0.2, "in_HSE06": {"coupling_eV_per_u½Å": 0.052, "coupling_taken_at": "Ta_Hf–Y_Zr(-1)", "Sommerfeld_factor_at_300_K": 1.0, "coefficient_at_300_K_cm³_per_s": 1.8e-07, "cross_section_cm²": {"150 K": 3.2e-14, "450 K": 1.5e-14}, "its_activation_energy_near_300_K_eV": -0.02}}, "hole_capture": {"reaction": "Ta_Hf–Y_Zr(-1) + h⁺ → Ta_Hf–Y_Zr(0)", "centre": "attractive", "energy_released_eV": {"HSE06": 4.79, "DD-r²SCAN": 5.11, "HISS": 5.31, "r²SCAN": 4.05}, "barrier_on_the_curves_eV": {"HSE06": "over 2.5", "DD-r²SCAN": "over 2.5", "HISS": "over 2.5", "r²SCAN": "over 2.5"}, "Marcus's_barrier_eV": {"HSE06": "over 2.5", "DD-r²SCAN": "over 2.5", "HISS": "over 2.5", "r²SCAN": "over 2.5"}, "emitted_light_eV": {"HSE06": 3.85, "DD-r²SCAN": 4.13, "HISS": 4.27, "r²SCAN": 3.23}, "its_width_at_0_K_eV": {"HSE06": 0.54, "DD-r²SCAN": 0.56, "HISS": 0.58, "r²SCAN": 0.52}, "absorbed_light_that_frees_the_carrier_eV": {"DD-r²SCAN": 6.05, "HISS": 6.32}, "doubts_on_the_cross_section": "In HSE06 the capture releases over three times its relaxation energy, where one vibration gives far too little, and other routes usually take over. An attractive centre often captures much faster through its hydrogen-like states.", "direct_multiphonon_cross_section_at_300_K_cm²": {"HSE06": "under 1e-24", "DD-r²SCAN": "under 1e-24", "HISS": "under 1e-24", "r²SCAN": "under 1e-24"}, "in_HSE06": {"coupling_eV_per_u½Å": 0.0052, "coupling_taken_at": "Ta_Hf–Y_Zr(0)", "Sommerfeld_factor_at_300_K": 9.0}}, "agreement_between_methods": {"the_level_lies": {"in the gap's upper half": "HSE06, DD-r²SCAN, HISS and r²SCAN"}, "the_lower_barrier_on_the_curves_is": {"the electron's": "HSE06, DD-r²SCAN, HISS and r²SCAN"}, "the_electron's_capture_is": {"not inverted": "HSE06 and r²SCAN", "inverted": "DD-r²SCAN and HISS"}, "the_hole's_capture_is": {"inverted": "HSE06, DD-r²SCAN, HISS and r²SCAN"}, "range_of_λ_among_the_hybrids_as_percent_of_its_mean": 12}, "atoms_in_HSE06": {"orbital_that_takes_the_carrier": "By Löwdin's projections at x = 0.5 and one k-point, which can make like atoms differ, it has 68% on Ta1 (mostly d), and 2% on the half of the atoms that is furthest from the defect.", "bonds_and_near_distances_that_change_most_Å_from_0_to_-1": ["Zr2–O1 2.264 → 2.139", "O1–Ta1 1.919 → 2.043", "Zr3–O4 2.397 → 2.277", "O4–Ta1 2.049 → 2.136", "O1–Hf1 2.250 → 2.163", "Hf2–O3 2.346 → 2.284"], "columns": "atom | place at x = 0, in Å from the defect's middle | move to x = 1, in Å | moments at x = 0 and 1, in μB | Bader charges likewise", "nearest_atoms": ["Ta1 | 0.16 -1.33 -1.29 | 0.03 0.00 0.03 | 0.00 0.70 | 3.10 2.68", "Y1 | -0.16 1.33 1.29 | -0.01 0.00 -0.01 | 0.00 0.00 | 2.28 2.27", "O1 | -0.71 0.23 -1.97 | -0.04 0.08 -0.05 | 0.00 0.03 | -1.32 -1.36", "O2 | 0.68 -0.46 0.37 | 0.01 -0.02 0.05 | 0.00 0.01 | -1.33 -1.35", "O3 | 1.12 -2.63 -2.52 | 0.05 -0.03 -0.02 | 0.00 0.02 | -1.35 -1.38", "O4 | -1.16 -2.32 -0.08 | -0.08 0.00 0.06 | 0.00 0.03 | -1.36 -1.38", "O5 | 1.85 -0.35 -1.98 | 0.00 0.07 -0.08 | 0.00 0.02 | -1.36 -1.37", "O6 | 1.25 2.44 2.59 | 0.00 0.00 0.00 | 0.00 0.00 | -1.40 -1.40", "O7 | -1.43 -2.30 -2.54 | -0.01 -0.03 -0.01 | 0.00 0.01 | -1.37 -1.38", "O8 | 1.40 -2.74 -0.05 | -0.02 -0.06 0.04 | 0.00 0.03 | -1.37 -1.38", "O9 | -0.82 0.32 3.21 | 0.01 0.01 0.01 | 0.00 0.00 | -1.39 -1.39", "O10 | -2.04 0.32 0.48 | 0.00 0.01 0.00 | 0.00 0.00 | -1.37 -1.37", "O11 | -1.31 2.79 -0.06 | 0.00 0.00 0.00 | 0.00 0.00 | -1.40 -1.41", "O12 | -1.48 2.76 2.59 | 0.00 0.00 0.00 | 0.00 0.00 | -1.39 -1.39", "Zr1 | 2.45 -1.32 -3.82 | -0.01 0.00 0.00 | 0.00 0.01 | 2.74 2.73", "Hf1 | -2.52 1.37 -1.25 | 0.03 -0.01 -0.02 | 0.00 0.01 | 2.78 2.78", "Hf2 | 2.79 -3.71 -1.28 | -0.02 0.02 -0.01 | 0.00 0.01 | 2.78 2.77", "Zr2 | -0.17 1.37 -3.85 | -0.01 -0.03 0.04 | 0.00 0.02 | 2.74 2.73", "Zr3 | -2.85 -1.30 1.28 | 0.01 -0.02 -0.02 | 0.00 0.01 | 2.73 2.72"]}, "curves_in_HSE06": {"columns": "x | Q in u½Å | the cell's energy in eV above its own minimum, of Ta_Hf–Y_Zr(0) | of Ta_Hf–Y_Zr(-1). Brackets mark a point that the curve leaves out, as one charge's electrons are changing their state there or before it, and a dash one that wasn't obtained.", "points": ["-1.84 | -2.95 | 2.620 | –", "-1.38 | -2.21 | 1.415 | –", "-0.92 | -1.48 | 0.612 | –", "-0.46 | -0.73 | 0.146 | (0.988)", "0.00 | 0.00 | 0.000 | 0.581", "0.25 | 0.40 | 0.042 | 0.336", "0.50 | 0.80 | 0.166 | 0.152", "0.75 | 1.20 | 0.370 | 0.038", "1.00 | 1.60 | 0.652 | 0.000", "1.48 | 2.37 | 1.407 | 0.143", "1.98 | 3.17 | 2.491 | 0.604", "2.49 | 3.99 | 3.902 | 1.405", "3.01 | 4.83 | 5.706 | 2.608"]}, "host_crystal": {"primitive_cell_Å": ["0.0000 5.0511 0.0000", "-0.0077 0.0000 5.0781", "5.2654 0.0000 -0.0080"], "supercell_matrix": [[-2, 1, -1], [1, -2, -1], [-1, -2, 1]], "nearest_image_Å": 12.5, "means_over_directions_in_r²SCAN": {"optical_permittivity": 4.88, "static_permittivity": 23.6, "mean_longitudinal_optical_phonon_meV": 83}, "masses_of_one_band_and_valley_in_HSE06": {"electron": {"density_of_states": 1.8, "harmonic_mean": 1.8}, "hole": {"density_of_states": 2.5, "harmonic_mean": 1.7}}}, "run_times": ["HSE06 relaxation and search for lower electronic states in our DFT code, 3 runs (144 atoms): 28 to 46 s each on one H100.", "HSE06 in our DFT code: both charges' relaxations, the points of both curves, and the searches for lower electronic states (144 atoms): 236 s on one H100.", "HSE06 relaxation of the perfect supercell, and band edges in the primitive cell, in our DFT code (144 atoms): 24 s on one H200.", "HSE06 electron–phonon couplings with the band edges in our DFT code (144 atoms): 157 s on one H100.", "DD-r²SCAN in our DFT code: both charges' relaxations, the points of both curves, and the searches for lower electronic states (144 atoms): 286 s on one H100.", "DD-r²SCAN relaxation of the perfect supercell, and band edges in the primitive cell, in our DFT code (144 atoms): 24 s on one H200.", "HISS in our DFT code: both charges' relaxations, the points of both curves, and the searches for lower electronic states (144 atoms): 293 s on one H100.", "HISS relaxation of the perfect supercell, and band edges in the primitive cell, in our DFT code (144 atoms): 34 s on one H200.", "r²SCAN in our DFT code: both charges' relaxations, the points of both curves, and the searches for lower electronic states (144 atoms): 857 s on 32 vCPUs (Intel Xeon 6975P-C).", "r²SCAN relaxation of the perfect supercell, and band edges in the primitive cell, in our DFT code (144 atoms): 17 s on 32 vCPUs (AMD EPYC)."]}